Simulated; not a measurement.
{"formula": "BaPt5Sn3", "space_group": "Cmcm", "property": "Bader charges", "method": {"name": "r²SCAN, with Bader's analysis of the density", "program": "our DFT code", "known_error": "In our tests on over 100 crystals, our DFT code's and VASP's mean charges of an element differed by 0.01 e in the median, and by about 0.3 e at most, in perchlorates, where our DFT code's match a calculation with all the electrons."}, "notes": ["Sites are numbered by element in the order of the structure's list, and are given only where an element's atoms differ by 0.05 e or more.", "A Bader charge is not an oxidation state: in a salt it's usually smaller, and in an alloy it also counts how the atoms share the space.", "Our own script averages the atoms' charges, and gives any maximum of the density on a bond between two like atoms of a non-metal or metalloid to those atoms.", "Electrons between the atoms, as in an electride, count as an atom's unless the density has a maximum there.", "The values leave out spin–orbit coupling."], "values": {"mean_charges_e": {"Ba": 1.38, "Pt": -0.78, "Sn": 0.84}, "charges_of_unlike_sites_e": {"Pt1": -0.58, "Pt2": -0.89, "Pt3": -0.78, "Sn1": 0.8, "Sn2": 0.86}, "mean_basin_volumes_Å3": {"Ba": 27.2, "Pt": 22.9, "Sn": 18.0}}, "structure": {"cell": {"a": 4.208, "b": 13.735, "c": 13.549}, "sites": [["Ba", "4c", 0, 0.1709, 0.25], ["Pt", "4a", 0, 0, 0], ["Pt", "8f", 0, 0.1903, 0.5787], ["Pt", "8f", 0, 0.4685, 0.1459], ["Sn", "4c", 0, 0.9028, 0.25], ["Sn", "8f", 0, 0.3726, 0.5322]], "relaxed_in": "r²SCAN", "starting_structure": "a calculated one from the Alexandria database"}, "ground_state": {"method": "r²SCAN", "program": "our DFT code", "energy_above_hull_meV_per_atom": 44, "magnetic_order": "none"}, "run_times": {"this_property": ["Our DFT code, r²SCAN single point with Bader charges (18 atoms, 240 k-points): 45 s on 16 vCPUs (Intel Xeon)."]}}